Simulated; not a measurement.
{"formula": "In4(P2S6)3", "space_group": "P2_1/c", "property": "surface energy and band edges", "of": {"face": "(1 0 -1)", "termination": "S (out of In2P2S6), with PS3 (out of InP2S6) at 1.14 Å, InPS3 (out of InP2S6) at 2.25 Å, In2P2S5 (out of In2P2S6) at 3.40 Å and InP2S6 at 4.54 Å beneath it as cut"}, "method": {"name": "r²SCAN+rVV10 on a slab, with HSE06 for the band edges that are marked so", "program": "dft", "known_error": "In our tests on ten faces, ionisation energies were on average 0.4 eV off in HSE06 and 0.8 in r²SCAN, and up to 1.1 and 1.7 too low (MgO), and seven faces' affinities 0.3 and 0.4 eV off on average, and up to 0.9 and 1.2; the surface energy is untested."}, "notes": ["The band edges are the crystal's own, and leave out the face's states in the gap.", "Layers, chains or molecules can stay where the learned potential left them, with forces under the limit, so the outer atoms' moves are unsure.", "The cut isn't flat, but goes round some atoms.", "The cut breaks 2.2 In–S (2.61 Å) bonds per nm², for the two new faces together.", "The slab is bare and stoichiometric. A learned potential (PET-OMat) chose its cut and starting positions, from which r²SCAN+rVV10 relaxed it, with its middle held. A reconstruction may have been missed.", "The remaining notes are on the crystal's structure and ground state.", "The gap in r²SCAN+rVV10 is typically 20 to 30% too narrow, by our tests."], "structure": {"cell": {"a": 6.854, "b": 10.537, "c": 18.248, "beta": 107.34}, "sites": [["In", "4e", 0.0004, 0.1497, 0.3242], ["In", "4e", 0.002, 0.179, 0.0107], ["P", "4e", 0.1691, 0.0085, 0.8533], ["P", "4e", 0.1711, 0.5129, 0.6861], ["P", "4e", 0.1704, 0.0035, 0.516], ["S", "4e", 0.2463, 0.5057, 0.584], ["S", "4e", 0.2469, 0.5107, 0.9184], ["S", "4e", 0.2465, 0.1739, 0.9158], ["S", "4e", 0.2538, 0.0183, 0.7571], ["S", "4e", 0.2517, 0.6579, 0.0818], ["S", "4e", 0.2587, 0.6523, 0.4136], ["S", "4e", 0.2581, 0.6734, 0.7459], ["S", "4e", 0.2601, 0.1487, 0.2448], ["S", "4e", 0.2606, 0.1554, 0.5851]], "relaxed_in": "r²SCAN+rVV10", "starting_structure": "a measured one from the Crystallography Open Database", "slab": {"atoms": 168, "thickness_A": 20.5, "surface_cell": {"a": 10.54, "b": 17.48, "gamma": 90.0}}}, "values": {"surface_energy_J_per_m2": 0.31, "ionisation_energy_eV": 6.61, "electron_affinity_eV": 4.68, "ionisation_energy_hse06_eV": 7.04, "electron_affinity_hse06_eV": 4.5, "gap_at_face_eV": 1.81, "filled_surface_states_above_valence_top_eV": 0.12, "tensile_surface_stress_averaged_over_directions_N_per_m": 0.0, "outer_atoms_move_out_from_slab_middle_A": {"S": 0.37}}, "ground_state": {"method": "r²SCAN+rVV10", "program": "dft", "energy_above_hull_meV_per_atom": 0, "magnetic_order": "none"}, "run_times": {"this_property": ["The learned potential PET-OMat, first guess at the structure, which DFT may not use (56 atoms): 22 s on 4 vCPUs (AMD EPYC).", "The learned potential PET-OMat, screening and relaxations of candidate slabs, 4 runs: from 4.2 min (at most 128 atoms, 1 face) to 9.4 min (at most 128 atoms, 10 faces) on 16 vCPUs (AMD EPYC), summing to 25 min.", "r²SCAN+rVV10 relaxation in a fixed cell (112 atoms, 2 k-points, cell with vacuum, 4 steps): 4 s on one H100 GPU.", "r²SCAN+rVV10 single point, 12 runs: from 12 s (56 atoms, 10 k-points) to 2.0 min (168 atoms, 2 k-points, cell with vacuum) on 16 vCPUs, summing to 11 min.", "r²SCAN+rVV10 relaxation in a fixed cell, 5 runs (2 k-points, cell with vacuum): from 62 s (112 atoms, 7 steps) to 2.9 min (168 atoms, 6 steps) on 16 vCPUs, summing to 8.3 min.", "r²SCAN+rVV10 single point with band energies, 5 runs: from 10 s (56 atoms, 6 k-points, bands at 1 k-point) to 6.2 min (168 atoms, 4 k-points, bands at 9 k-points, cell with vacuum) on 16 vCPUs, summing to 16 min.", "HSE06 single point with band energies (56 atoms, 4 k-points, bands at 2 k-points): 56 s on 32 vCPUs (AMD EPYC).", "HSE06 single point, 3 runs (112 atoms, 2 k-points, cell with vacuum): 2.6 to 6.0 min each on 16 vCPUs, summing to 11 min.", "Together these used 20 vCPU-hours and 4 s of an H100.", "These runs were for 3 cuts of its faces together."]}}